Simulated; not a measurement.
{"formula": "HfSnS3", "space_group": "Pnma", "property": "Seebeck coefficient against doping and temperature", "of": {"carriers": "electrons"}, "method": {"name": "Boltzmann equation at a constant relaxation time, on HSE06's bands with spin–orbit coupling, as our own script fitted them to its levels and r²SCAN's", "program": "The DFT code and BoltzTraP2 26.3.1", "known_error": "In our only tests with gaps over 1 eV in r²SCAN, on three oxides and TiCoSb, whose gaps reach 2.2 eV, it fell short of all 14 measured coefficients, typically by a third. Our checks add no k-points between the lines that a note describes, so a value can occasionally be off by several times what they show, above all where many bands cross near an edge, as in a supercell."}, "notes": ["Each mass is that of one parabolic band with as many electrons and the same conductivity or Seebeck coefficient.", "While one sign of carrier conducts, the coefficient depends on how the relaxation time changes with energy, and not on its length. The second set of values has scattering in proportion to the density of states, which in doped crystals missed measurements by more, nearly always falling short, and sometimes had the wrong sign.", "The highest power factor is sought among the dopings of 10¹⁷ to 10²¹ per cm³ that give the coefficient the carriers' own sign, and leave the Fermi level within 0.5 eV of the gap.", "Doping only moves the Fermi level in the static crystal's bands, which is crude at 10²¹ per cm³. Phonon drag and polarons are left out, and whether the crystal can be so doped or so heated isn't calculated.", "The remaining notes are on the crystal's structure and ground state.", "The gap in r²SCAN+rVV10 is typically 20 to 30% too narrow, by our tests."], "caution": "Some of these results are doubtful; see the notes after them.", "values": {"net_doping_per_cm3": [1e+18, 1e+19, 1e+20, 1e+21], "seebeck_coefficient_microvolt_per_K": {"300 K": [-562, -365, -180, -37], "600 K": [-645, -447, -252, -73], "900 K": [-686, -488, -290, -104]}, "seebeck_coefficient_with_scattering_by_density_of_states_microvolt_per_K": {"300 K": [-510, -314, -137, -24], "600 K": [-611, -413, -224, -57], "900 K": [-658, -460, -264, -77]}, "seebeck_coefficient_by_axis_microvolt_per_K": {"a": {"300 K": [-535, -337, -145, -135], "600 K": [-682, -486, -303, -164], "900 K": [-768, -570, -376, -174]}, "b": {"300 K": [-565, -368, -184, -31], "600 K": [-645, -447, -251, -66], "900 K": [-683, -484, -287, -97]}, "c": {"300 K": [-527, -329, -133, -71], "600 K": [-599, -401, -208, -95], "900 K": [-660, -463, -270, -122]}}, "conductivity_over_relaxation_time_1e18_per_ohm_m_s": {"300 K": [0.042, 0.42, 4.1, 35], "600 K": [0.039, 0.39, 3.8, 34], "900 K": [0.037, 0.36, 3.6, 32]}, "conductivity_over_relaxation_time_by_axis_1e18_per_ohm_m_s": {"a": {"300 K": [0.0046, 0.045, 0.4, 5.0], "600 K": [0.0039, 0.039, 0.39, 6.9], "900 K": [0.005, 0.05, 0.52, 8.0]}, "b": {"300 K": [0.12, 1.2, 11, 98], "600 K": [0.11, 1.1, 11, 92], "900 K": [0.1, 1.0, 10, 86]}, "c": {"300 K": [0.0066, 0.065, 0.57, 2.2], "600 K": [0.0042, 0.042, 0.38, 2.4], "900 K": [0.0033, 0.033, 0.31, 2.5]}}, "undoped_seebeck_coefficient_microvolt_per_K": {"900 K": -180}, "undoped_seebeck_coefficient_with_scattering_by_density_of_states_microvolt_per_K": {"900 K": 87}, "undoped_seebeck_coefficient_by_axis_microvolt_per_K": {"a": {"900 K": 767}, "b": {"900 K": -604}, "c": {"900 K": 762}}, "undoped_conductivity_over_relaxation_time_1e18_per_ohm_m_s": {"900 K": 0.00031}, "undoped_conductivity_over_relaxation_time_by_axis_1e18_per_ohm_m_s": {"a": {"900 K": 0.00018}, "b": {"900 K": 0.00064}, "c": {"900 K": 0.00011}}, "undoped_carriers_of_each_sign_per_cm3": {"900 K": 4800000000000000.0}, "fermi_level_above_the_conduction_band_bottom_eV": {"300 K": [-0.1, -0.04, 0.03, 0.21], "600 K": [-0.26, -0.14, -0.02, 0.2], "900 K": [-0.44, -0.26, -0.08, 0.19]}, "conductivity_mass_in_electron_masses": {"300 K": [0.66, 0.67, 0.68, 0.81], "600 K": [0.72, 0.72, 0.73, 0.83], "900 K": [0.77, 0.77, 0.78, 0.87]}, "seebeck_mass_in_electron_masses": {"300 K": [1.7, 1.7, 1.7, 1.2], "600 K": [1.6, 1.6, 1.6, 1.3], "900 K": [1.5, 1.5, 1.5, 1.3]}, "highest_power_factor_over_relaxation_time_1e10_W_per_m_K2_s": {"300 K": 14, "600 K": 29, "900 K": 42}, "doping_at_that_power_factor_per_cm3": {"300 K": 2e+20, "600 K": 3e+20, "900 K": 4e+20}, "seebeck_coefficient_at_that_power_factor_microvolt_per_K": {"300 K": -138, "600 K": -167, "900 K": -172}, "gap_of_these_bands_eV": 1.67}, "structure": {"cell": {"a": 9.232, "b": 3.694, "c": 13.888}, "sites": [["Hf", "4c", 0.1604, 0.25, 0.0498], ["Sn", "4c", 0.0439, 0.25, 0.6712], ["S", "4c", 0.0142, 0.25, 0.8933], ["S", "4c", 0.1723, 0.25, 0.4942], ["S", "4c", 0.2691, 0.25, 0.2158]], "relaxed_in": "r²SCAN+rVV10", "starting_structure": "a measured one from the Crystallography Open Database"}, "ground_state": {"method": "r²SCAN+rVV10", "program": "dft", "energy_above_hull_meV_per_atom": 0, "magnetic_order": "none"}, "notes_on_the_results": {"notes": ["The bands are r²SCAN's, corrected by a fit to HSE06's own levels at 36 k-points. Near the edges the fit misses a point that is left out of it by about 2 meV, on average.", "The bands have a gap of 1.67 eV, against a gap of 1.28 eV in r²SCAN with spin–orbit coupling.", "The sums count the calculated bands' states within 1.2 eV of the band edges, with BoltzTraP2's limit on the Fermi function's argument (fd._FD_XMAX) set to 60. For the second set, our script finds the mean squared velocity at each energy in bins of 0.005 meV, on up to eight randomly shifted k-meshes.", "BoltzTraP2 interpolated the bands from 558 k-points that symmetry leaves distinct, and misses further points near the edges by about 1 meV. The crystal's lattice planes lie up to 13.9 Å apart, so each k-point near a band edge was put on a line of 16 across the zone, at right angles to those planes. As a check, the sums were repeated with lines of half as many, and with a Fourier series that is smoother from one line to the next, each time with other random shifts. That changes the given tables of Seebeck coefficients and conductivities by 3% or less, with a coefficient's size taken as at least 86 μV/K and at most 500.", "The undoped values hang on the gap, and the coefficient above all on the assumption that electrons and holes have the same relaxation time. At 900 K the two sets disagree even in its sign, so the bands alone don't settle it. At 900 K they hold only for a perfect crystal, since a real one's defects can outnumber so few carriers. At 300 and 600 K so few carriers cross the gap that they aren't given.", "The values without an axis are for grains of all orientations side by side. It can conduct under 5% as well along a and along c as it does at best, so the coefficient there is of little use."]}, "run_times": {"this_property": ["r²SCAN single point, 2 runs (20 atoms): 7 s (20 k-points) and 30 s (84 k-points) on 4 vCPUs (AMD EPYC).", "r²SCAN single point with band energies, 2 runs (20 atoms, 20 k-points): 11 s (bands at 20 k-points) and 14 s (bands at 92 k-points) on 16 vCPUs (AMD EPYC).", "r²SCAN+SOC single point with band energies, 7 runs (20 atoms, 20 k-points): from 15 s (bands at 6 k-points) to 59 s (bands at 53 k-points) on 16 vCPUs (AMD EPYC), summing to 4.2 min.", "Gaussian-process model of a hybrid's correction to the bands, 3 runs: 2 s each on 4 vCPUs (AMD EPYC), summing to 6 s.", "HSE06+SOC single point with band energies, 5 runs (20 atoms, 10 k-points, bands at 6 k-points, light settings): 89 s to 1.7 min each on 32 vCPUs (AMD EPYC), summing to 8.1 min.", "r²SCAN+SOC single point with band energies, 6 runs (20 atoms, 20 k-points): from 44 s (bands at 63 k-points) to 2.6 min (bands at 62 k-points) on 16 vCPUs (Intel Xeon), summing to 8.3 min.", "BoltzTraP2, band interpolation and Boltzmann transport, 3 runs (20 atoms, 14 bands): from 6 s (296 irreducible k-points) to 13 s (558 irreducible k-points) on 4 vCPUs (AMD EPYC), summing to 30 s.", "Together these used 7.9 vCPU-hours."]}}